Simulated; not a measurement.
{"formula": "BaZrAs", "space_group": "P4/nmm", "property": "relaxed structure and formation energy", "method": {"name": "r²SCAN+rVV10", "program": "dft", "known_error": "On layered crystals in our tests, it missed measured formation enthalpies by 0.08 eV per atom and volumes by 1.9% on average. Its competing phases and elements may have used any of our builds. Put on one zero, their energies agreed within 0.13 meV per atom in nine of ten, but about one magnetic run in fifty ended in another state."}, "notes": ["A learned potential took the relaxation's first steps, and DFT finished it. No distortion of lower symmetry was looked for, except any that an order of spins or orbitals brings, so the crystal may be unstable against one.", "The hull is built from a list of measured and predicted phases of these elements, in the same method. Most of those were relaxed by a learned potential and then loosely by DFT, which in a few left the potential's cell as it was.", "In our tests the cohesive energies of 22 transition metals missed by 0.4 eV per atom on average, and a compound carries its elements' errors in proportion.", "The states at the Fermi level are averaged over about 0.1 eV.", "Our list of phases has no other structure of this formula, so none was compared."], "caution": "Some of these results are doubtful; see the notes after them.", "structure": {"origin_choice": 2, "cell": {"a": 4.274, "c": 10.691}, "sites": [["Ba", "2c", 0.25, 0.25, 0.3059], ["Zr", "2a", 0.75, 0.25, 0], ["As", "2c", 0.25, 0.25, 0.8284]], "relaxed_in": "r²SCAN+rVV10", "before_relaxation": {"source": "a calculated one from the Alexandria database", "space_group": "P4/nmm", "origin_choice": 2, "cell": {"a": 4.318, "c": 10.601}, "sites": [["Ba", "2c", 0.25, 0.25, 0.3082], ["Zr", "2a", 0.75, 0.25, 0], ["As", "2c", 0.25, 0.25, 0.8271]]}}, "values": {"formation_energy_eV_per_atom": -1.017, "energy_above_hull_meV_per_atom": 117, "cohesive_energy_eV_per_atom": 4.77, "band_gap_eV": 0.0, "states_at_fermi_level_per_eV_per_atom": 0.42, "unenhanced_sommerfeld_coefficient_mJ_per_K2_per_mol_of_atoms": 0.99, "density_g_per_cm3": 5.16, "volume_Å3_per_atom": 32.54, "magnetic_order": "antiferromagnetic", "kind_of_order_is_decided_in_this_method": false, "net_moment_μB_per_formula_unit": 0.0, "dimensions_of_bonding": 2, "is_polar": false, "nearest_neighbours_Å": {"Zr–As": 2.82, "Ba–As": 3.35}, "neighbours": {"Ba": "4 As at 3.35 Å [BaAs₄, all to one side, with angles of 79 and 129°]", "Zr": "4 As at 2.82 Å and 4 Zr at 3.02 Å [ZrAs₄ tetrahedron, angles 99 to 115°]", "As": "4 Zr at 2.82 Å and 4 Ba at 3.35 Å"}, "shortest_distances_of_other_pairs_Å": {"Ba–Zr": 3.91}, "lowest_mixture_of_other_formulas": [{"formula": "Ba20As13", "space_group": "Fdd2", "share_of_atoms": 0.55, "formation_energy_eV_per_atom": -1.345, "structure_is_from": "the Materials Project"}, {"formula": "Zr3As", "space_group": "P4_2/n", "share_of_atoms": 0.4, "formation_energy_eV_per_atom": -0.853, "structure_is_from": "the Materials Project"}, {"formula": "Zr2As", "space_group": "Pnnm", "share_of_atoms": 0.05, "formation_energy_eV_per_atom": -1.068, "structure_is_by_analogy": true}], "energy_above_that_mixture_meV_per_atom": 117}, "notes_on_the_results": {"notes": ["Through its 4 As, Ba shares edges with 4 Ba and 4 Zr, and corners with 4 Ba (Ba–As–Ba 129°) and 8 Zr. Through its 4 As, Zr shares edges with 4 Ba and 4 Zr, and corners with 8 Ba and 4 Zr (Zr–As–Zr 99°).", "The strongest bonds, judged by their lengths, form layers, and the shortest contact between those is Ba–Ba at 5.13 Å.", "The formation energy is relative to bcc Ba, ω-Zr (lower in r²SCAN+rVV10 than its usual form) and grey As.", "The magnetic order is undecided, since the lowest states are too close to rank with confidence. DFT often gives a metal weak moments that the real one lacks, so this one's may not be real."]}, "run_times": {"relaxation_and_ground_state": ["The learned potential PET-MAD, first guess at the structure, which DFT may not use (6 atoms): 10 s on 4 vCPUs (Intel Xeon).", "r²SCAN+rVV10 single point, 11 runs: from 5 s (6 atoms, 192 k-points, light settings) to 23 s (6 atoms, 256 k-points, spin-polarised, light settings) on 4 vCPUs (AMD EPYC), summing to 2.6 min.", "r²SCAN+rVV10 single point, 6 runs (spin-polarised, light settings): from 8 s (12 atoms, 100 k-points) to 25 s (24 atoms, 49 k-points) on 16 vCPUs, summing to 98 s.", "r²SCAN+rVV10 relaxation, 8 runs: from 10 s (6 atoms, 432 k-points, 5 steps) to 55 s (12 atoms, 216 k-points, spin-polarised, 4 steps) on 16 vCPUs, summing to 3.1 min.", "r²SCAN+rVV10 relaxation (6 atoms, 196 k-points, 5 steps): 15 s on 4 vCPUs (AMD EPYC).", "r²SCAN+rVV10 single point with band energies (12 atoms, 216 k-points, bands at 154 k-points, spin-polarised): 42 s on 16 vCPUs (AMD EPYC).", "Together these used 99 vCPU-minutes."]}}